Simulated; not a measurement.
{"material": "amorphous SiO₂/largely crystalline HfO₂ with an oxide layer of 50% Al and 50% Zr", "family": "dipole layers between amorphous silica and largely crystalline hafnia", "design": {"dopant": "Al", "codopant": "Zr", "share": 50}, "added_cations_1e14_per_cm2": {"Al": 3.63, "Zr": 3.63}, "method": "Learned potentials made this structure. NEP89 quenched the two films, and PET-MAD relaxed them, and then, with every mass set to 25 u, melted the middle of the stack at 5000 K, held it at 3200 K for 4.5 ps, cooled it to 1400 K in 9 ps and then to 100 K, and relaxed it. r²SCAN at 500 eV (PAW, Γ point, dipole correction) then relaxed it for up to 12 steps, towards 0.12 eV/Å. Atoms tagged 0 stayed where the potentials put them, and those tagged 2 moved as one body. The undoped stacks' and crystalline oxides' values were calculated beforehand in the DFT code, with the same PAW files. A threshold shift is the vacuum step of a blank, which is the same stack with a layer of HfO₂, less this stack's.", "check_against_measurements": "This method missed its check: for six elements, differences between mean shifts were 0.32 V off, where 0.25 was allowed and predicting no change gives 0.44. That supports a large change's direction, and not its size. The other quantities are unchecked. Measured with Al alone, in other stacks: +40 mV for each 10¹⁴/cm² (Suarez-Segovia et al., IEEE Electron Device Letters), and +0.12 V for 0.56 nm of its oxide (Zheng et al., IEEE Transactions on Electron Devices, 2022). No measured shift was compared for Zr.", "limits": "There is no silicon channel, gate metal or fixed charge, and the layer was put at the interface by hand. The potentials have no explicit long-range electrostatics. PET-MAD's energies favour large dipoles more than r²SCAN's do, so it probably exaggerates differences between layers. The slab's free faces can set its gap. The melt's height is fixed by an assumed volume for each oxide, which the added thickness mostly repeats.", "note": "This is one small glass. Its step scatters from glass to glass by 0.6 to 1.2 V, depending on the layer, so only the mean of many is a prediction. A state's shares are as the DFT code divides it among the atoms, and another division would give other shares.", "zero_of_the_shifts": "The blank only adds HfO₂ to HfO₂, which should shift nothing, yet its vacuum step lies 0.26 ± 0.05 V from that of the stack with no layer, for an unknown cause. So the zero of these shifts is unsure by about that much, and those from the blank were mostly more negative than the measured ones.", "threshold_shift_of_all_cells_V": {"mean": 0.092, "standard_error": 0.076, "cells": 128, "mean_from_the_stack_with_no_layer": 0.357}, "r2SCAN": {"vacuum_step_hafnia_less_silica_eV": -1.361, "slab_gap_eV": 4.135, "highest_filled_state_shares": {"O": 0.94, "Si": 0.0, "Hf": 0.04, "Zr": 0.01, "Al": 0.01}, "lowest_empty_state_shares": {"O": 0.4, "Si": 0.0, "Hf": 0.6, "Zr": 0.0, "Al": 0.0}, "threshold_shift_V": 0.095, "largest_force_left_eV_per_angstrom": 0.106, "dopants": {"Al": {"effective_coordination_number": 4.2, "oxygen_bond_angstrom": 1.815, "share_of_its_oxygens_on_Si": 0.47, "share_of_its_oxygens_on_Hf": 0.47}, "Zr": {"effective_coordination_number": 4.81, "oxygen_bond_angstrom": 2.056, "share_of_its_oxygens_on_Si": 0.26, "share_of_its_oxygens_on_Hf": 0.63}}, "Si_O_Si_bridges": 43, "oxygens_on_one_Si": 11, "O_O_bonds": 0}, "structure_from_the_learned_potentials": {"cell_angstrom": [10.5, 10.5, 29.0], "elements": "O O Si O O O O O O Si Si O Si Si Si O O O Si O O O Si O O O Si Si O O Si O O O Si O Si O O Si O O O O O Si O Si O Si Si O O Si Si Si O O O O O Si O O O O Si Si O O O O Hf O O Hf Hf O O Hf O O O Hf O O O O O O O O O Hf O O O Hf Hf O O Hf O Hf O O Hf O Hf O Hf O O O Hf O Hf Hf O O O O O Hf Hf O Hf Hf Hf Hf O O O O O O Hf O O O O Hf O O Zr O O O O O O Zr Al O O Zr O Zr Al Al O Al O O O O", "tags": "0111101110000010111110111110000101101110001000100110001101101110110101012112212111112221121122221122211112222121211112222211211211111122112222221111111111111111111111", "positions_angstrom": [[4.499, 5.243, 8.216], [1.562, 3.183, 10.304], [4.766, 4.351, 12.382], [5.276, 9.066, 14.045], [3.117, 10.263, 12.374], [5.368, 9.921, 8.046], [5.852, 5.498, 12.786], [10.495, 1.752, 11.92], [8.097, 5.997, 11.472], [0.792, 3.009, 8.867], [7.914, 2.068, 6.592], [8.447, 5.785, 8.726], [2.76, 0.124, 5.852], [0.438, 2.083, 6.082], [7.772, 6.576, 9.986], [2.792, 8.955, 5.438], [2.477, 7.871, 11.964], [8.387, 8.071, 9.975], [7.519, 7.638, 15.455], [6.164, 6.534, 9.764], [10.044, 8.456, 12.107], [0.823, 3.657, 5.697], [3.478, 9.079, 11.358], [5.977, 1.281, 10.019], [9.092, 10.459, 10.604], [7.983, 2.127, 11.472], [1.25, 2.833, 11.903], [3.788, 9.513, 8.24], [1.086, 4.467, 8.148], [6.609, 2.054, 5.587], [2.963, 7.455, 6.269], [5.024, 8.649, 11.515], [4.731, 3.863, 5.962], [5.678, 2.852, 12.428], [4.821, 5.641, 9.722], [4.02, 1.155, 5.433], [2.54, 6.299, 11.344], [3.968, 10.386, 18.252], [6.048, 0.437, 12.419], [8.201, 5.135, 7.269], [9.337, 1.757, 5.839], [6.716, 5.608, 6.7], [8.19, 4.329, 13.422], [8.079, 3.522, 7.296], [2.84, 0.066, 7.471], [6.01, 0.874, 8.462], [4.864, 4.363, 10.697], [5.057, 2.26, 6.12], [9.622, 5.495, 6.498], [9.341, 1.551, 10.77], [6.417, 1.701, 11.526], [3.342, 8.028, 7.746], [1.396, 0.926, 5.392], [5.08, 5.308, 6.687], [2.938, 1.069, 13.29], [7.443, 5.667, 12.937], [7.493, 1.018, 7.783], [2.754, 2.292, 12.257], [4.253, 3.839, 13.947], [1.676, 6.366, 6.286], [3.493, 6.509, 10.089], [5.993, 9.338, 12.638], [9.804, 2.487, 9.532], [4.261, 6.503, 5.889], [3.309, 9.537, 9.814], [7.592, 6.855, 14.032], [0.707, 5.04, 6.636], [8.786, 8.985, 11.269], [0.707, 1.94, 7.664], [0.968, 6.048, 11.362], [5.08, 1.998, 7.733], [7.514, 8.929, 12.28], [9.205, 4.751, 22.069], [5.789, 10.234, 19.93], [7.507, 10.045, 17.981], [3.953, 2.164, 23.175], [7.453, 2.165, 23.177], [0.315, 5.318, 17.772], [5.702, 6.113, 23.55], [0.106, 6.879, 16.027], [2.107, 10.208, 19.956], [4.394, 5.397, 17.704], [9.169, 7.428, 19.468], [5.645, 9.219, 18.088], [0.449, 8.888, 21.793], [9.206, 3.309, 23.599], [3.953, 8.887, 21.79], [7.262, 1.9, 14.582], [5.674, 3.185, 16.136], [3.957, 6.165, 21.591], [0.796, 6.295, 14.153], [8.695, 6.928, 16.34], [7.448, 8.886, 21.792], [9.198, 10.0, 22.076], [7.451, 6.167, 21.591], [9.199, 0.865, 23.549], [2.27, 5.067, 19.736], [0.462, 6.57, 19.409], [5.701, 10.003, 22.079], [7.458, 3.637, 21.783], [2.202, 3.306, 23.593], [0.562, 1.004, 19.468], [7.949, 2.156, 17.835], [5.639, 3.735, 17.96], [9.186, 4.849, 19.883], [0.454, 6.168, 21.59], [5.706, 4.753, 22.068], [5.702, 0.868, 23.556], [0.45, 7.41, 23.179], [9.59, 1.067, 15.432], [3.952, 7.411, 23.179], [5.822, 2.278, 19.459], [9.197, 8.555, 23.604], [5.624, 5.034, 19.976], [7.677, 0.512, 16.08], [2.309, 7.594, 19.675], [7.559, 6.278, 19.523], [0.452, 2.164, 23.173], [2.201, 6.111, 23.546], [3.956, 3.635, 21.781], [2.202, 0.864, 23.546], [0.449, 0.916, 21.59], [5.921, 7.54, 19.31], [7.432, 0.94, 19.449], [7.448, 7.411, 23.18], [3.769, 2.848, 18.107], [1.952, 3.73, 18.205], [2.201, 9.998, 22.074], [2.346, 9.089, 18.192], [4.077, 6.436, 19.468], [0.916, 0.054, 17.684], [0.17, 2.683, 18.35], [2.136, 2.28, 19.799], [9.442, 3.918, 15.824], [3.959, 0.916, 21.592], [2.201, 8.554, 23.602], [3.961, 1.385, 19.543], [5.666, 10.445, 16.34], [7.449, 0.917, 21.593], [0.454, 3.636, 21.779], [5.698, 8.558, 23.608], [2.205, 4.75, 22.068], [9.202, 6.113, 23.548], [5.704, 3.311, 23.594], [0.832, 10.381, 15.62], [7.865, 9.21, 15.306], [3.971, 7.867, 17.719], [3.353, 6.335, 15.25], [4.226, 1.18, 14.327], [2.824, 9.66, 15.931], [6.103, 7.466, 16.302], [2.424, 4.778, 14.49], [5.506, 2.582, 14.495], [7.355, 4.974, 17.957], [9.255, 0.223, 19.963], [9.118, 3.913, 17.796], [0.788, 3.696, 13.212], [9.228, 2.877, 14.231], [4.499, 6.683, 16.462], [0.564, 7.208, 12.639], [0.862, 7.781, 17.644], [4.4, 10.069, 15.203], [1.612, 0.981, 14.168], [0.178, 8.639, 15.132], [2.005, 3.918, 16.172], [3.238, 5.243, 12.371]]}, "structure_after_r2SCAN": {"cell_angstrom": [10.5, 10.5, 29.0], "elements": "O O Si O O O O O O Si Si O Si Si Si O O O Si O O O Si O O O Si Si O O Si O O O Si O Si O O Si O O O O O Si O Si O Si Si O O Si Si Si O O O O O Si O O O O Si Si O O O O Hf O O Hf Hf O O Hf O O O Hf O O O O O O O O O Hf O O O Hf Hf O O Hf O Hf O O Hf O Hf O Hf O O O Hf O Hf Hf O O O O O Hf Hf O Hf Hf Hf Hf O O O O O O Hf O O O O Hf O O Zr O O O O O O Zr Al O O Zr O Zr Al Al O Al O O O O", "tags": "0111101110000010111110111110000101101110001000100110001101101110110101012112212111112221121122221122211112222121211112222211211211111122112222221111111111111111111111", "positions_angstrom": [[4.499, 5.243, 8.216], [1.702, 3.127, 10.22], [5.044, 4.451, 12.352], [5.563, 9.018, 13.9], [3.437, 10.374, 12.352], [5.368, 9.921, 8.046], [6.162, 5.532, 12.86], [10.689, 1.774, 11.897], [8.219, 6.033, 11.338], [0.792, 3.009, 8.867], [7.914, 2.068, 6.592], [8.447, 5.785, 8.726], [2.76, 0.124, 5.852], [0.438, 2.083, 6.082], [7.838, 6.674, 9.913], [2.792, 8.955, 5.438], [2.782, 7.99, 12.082], [8.56, 8.12, 9.858], [8.019, 7.705, 15.26], [6.228, 6.698, 9.666], [10.308, 8.544, 11.983], [0.823, 3.657, 5.697], [3.697, 9.165, 11.338], [6.031, 1.3, 10.012], [9.307, 10.486, 10.508], [8.154, 2.129, 11.399], [1.492, 2.821, 11.821], [3.788, 9.513, 8.24], [1.086, 4.467, 8.148], [6.609, 2.054, 5.587], [2.963, 7.455, 6.269], [5.257, 8.764, 11.346], [4.731, 3.863, 5.962], [5.935, 2.915, 12.354], [4.919, 5.746, 9.678], [4.02, 1.155, 5.433], [2.722, 6.427, 11.434], [4.551, 10.554, 18.01], [6.331, 0.457, 12.384], [8.201, 5.135, 7.269], [9.337, 1.757, 5.839], [6.716, 5.608, 6.7], [8.548, 4.326, 13.241], [8.079, 3.522, 7.296], [2.84, 0.066, 7.471], [6.01, 0.874, 8.462], [5.124, 4.499, 10.681], [5.057, 2.26, 6.12], [9.622, 5.495, 6.498], [9.509, 1.556, 10.755], [6.603, 1.722, 11.467], [3.342, 8.028, 7.746], [1.396, 0.926, 5.392], [5.08, 5.308, 6.687], [3.313, 1.206, 13.227], [7.768, 5.669, 12.842], [7.493, 1.018, 7.783], [3.035, 2.364, 12.139], [4.556, 3.875, 13.889], [1.676, 6.366, 6.286], [3.599, 6.59, 10.111], [6.255, 9.349, 12.496], [9.857, 2.568, 9.552], [4.261, 6.503, 5.889], [3.341, 9.574, 9.817], [8.112, 6.839, 13.903], [0.707, 5.04, 6.636], [9.038, 8.995, 11.154], [0.707, 1.94, 7.664], [1.166, 6.258, 11.559], [5.08, 1.998, 7.733], [7.753, 8.905, 12.152], [9.83, 4.951, 21.837], [6.386, 10.403, 19.699], [8.056, 10.233, 17.711], [4.578, 2.365, 22.942], [8.078, 2.366, 22.944], [0.928, 5.534, 17.539], [6.327, 6.314, 23.318], [0.615, 6.958, 15.92], [2.704, 10.376, 19.723], [4.985, 5.552, 17.513], [9.765, 7.652, 19.251], [6.204, 9.367, 17.874], [1.074, 9.088, 21.561], [9.831, 3.509, 23.366], [4.578, 9.087, 21.558], [7.666, 1.948, 14.387], [6.232, 3.366, 15.946], [4.582, 6.366, 21.359], [1.154, 6.189, 14.155], [9.219, 7.138, 16.215], [8.072, 9.086, 21.56], [9.822, 10.2, 21.844], [8.076, 6.367, 21.359], [9.823, 1.066, 23.317], [2.883, 5.244, 19.554], [1.029, 6.766, 19.211], [6.326, 10.204, 21.847], [8.082, 3.837, 21.551], [2.827, 3.507, 23.36], [1.147, 1.165, 19.238], [8.5, 2.409, 17.7], [6.276, 3.898, 17.781], [9.828, 5.096, 19.658], [1.078, 6.368, 21.358], [6.33, 4.954, 21.836], [6.327, 1.069, 23.323], [1.075, 7.61, 22.947], [10.046, 1.099, 15.229], [4.576, 7.612, 22.947], [6.427, 2.434, 19.273], [9.822, 8.755, 23.372], [6.244, 5.22, 19.753], [8.145, 0.544, 15.776], [2.875, 7.759, 19.404], [8.162, 6.484, 19.294], [1.076, 2.364, 22.941], [2.826, 6.312, 23.314], [4.58, 3.836, 21.549], [2.826, 1.065, 23.314], [1.074, 1.117, 21.358], [6.51, 7.714, 19.091], [8.036, 1.102, 19.213], [8.073, 7.611, 22.948], [4.403, 3.03, 17.945], [2.568, 3.86, 18.064], [2.826, 10.199, 21.842], [2.91, 9.276, 17.954], [4.667, 6.603, 19.243], [1.449, 0.24, 17.446], [0.73, 2.894, 18.26], [2.749, 2.418, 19.582], [9.961, 4.028, 15.635], [4.584, 1.117, 21.36], [2.826, 8.754, 23.37], [4.577, 1.538, 19.318], [6.157, 10.481, 16.078], [8.073, 1.117, 21.361], [1.078, 3.837, 21.547], [6.323, 8.758, 23.376], [2.83, 4.951, 21.836], [9.826, 6.314, 23.316], [6.329, 3.511, 23.362], [1.252, 10.364, 15.41], [8.361, 9.264, 14.998], [4.536, 8.033, 17.49], [3.675, 6.395, 15.221], [4.621, 1.275, 14.23], [3.253, 9.745, 15.754], [6.611, 7.539, 16.084], [2.767, 4.816, 14.437], [5.921, 2.677, 14.364], [7.966, 5.171, 17.753], [9.852, 0.368, 19.731], [9.704, 4.073, 17.599], [1.077, 3.697, 13.125], [9.682, 2.959, 14.058], [4.988, 6.804, 16.241], [0.884, 7.528, 12.887], [1.347, 8.079, 17.376], [4.818, 10.134, 15.026], [1.998, 1.141, 14.131], [0.809, 8.59, 14.562], [2.485, 3.824, 16.065], [3.524, 5.348, 12.373]]}, "run_times": ["melt and quench of 2 cells with the learned potential PET-MAD, 64 runs (166 atoms): 2,160 to 4,729 s each on 4 vCPUs (Intel Xeon).", "r²SCAN relaxation, 128 runs (166 atoms): 83 to 837 s each on 16 vCPUs (AMD EPYC, Intel Xeon).", "HSE06 single point, 4 runs (166 atoms): 379 to 714 s each on 16 vCPUs (AMD EPYC, Intel Xeon)."]}